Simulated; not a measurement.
{"formula": "SnVI4", "space_group": "C2/m", "property": "magnetic ordering temperature, exchange couplings and magnons", "method": {"name": "r²SCAN+U+rVV10 (U = 1 eV on V) fit to collinear orders' energies, with a classical Monte Carlo", "program": "The DFT code and UppASD 6.0.2", "known_error": "On oxides and fluorides with a U it was mostly too low, and came within a quarter of the measured ordering temperature for 7 of 9 in our first test but only 1 of 11 in a second, where it gave 0.1 to 2 times the measured one, and it was far too high for a ferromagnetic iodide."}, "notes": ["These values belong to the calculated collinear order, which may well not be the real one, and another order would have others.", "The couplings are from the energies of collinear orders, with the relaxed crystal held. 16 runs were made, in cells of up to 24 atoms. The k-meshes have 12 to 36 points.", "The Curie–Weiss temperature is much rougher than an ordering temperature, and can have the wrong sign where couplings compete.", "A coupling's neighbours are the number of such pairs that an atom of its first site has, on average.", "With the same couplings, quantum spins S would have mean-field and Curie–Weiss temperatures (S + 1)/S times as large as these classical ones.", "With a U the couplings and magnons may still be too strong. Classical spins order too low, which can hide that in the temperature.", "The values leave out spin–orbit coupling.", "The remaining notes are on the crystal's structure and ground state.", "In our tests on five chlorides and bromides, the gap in r²SCAN with a U was up to 1.5 eV too narrow.", "r²SCAN+U+rVV10 can choose the wrong magnetic order, or give one to a crystal that really has none."], "caution": "Some of these results are doubtful; see the notes after them.", "structure": {"cell": {"a": 15.56, "b": 4.249, "c": 7.601, "beta": 117.9}, "sites": [["Sn", "2a", 0, 0, 0], ["V", "2d", 0, 0.5, 0.5], ["I", "4i", 0.1205, 0, 0.7613], ["I", "4i", 0.3721, 0, 0.6789]], "relaxed_in": "r²SCAN+U+rVV10 (U = 1 eV on V)", "starting_structure": "a calculated one from the Open Quantum Materials Database"}, "values": {"curie_temperature_K": 7.2, "mean_field_temperature_K": 28, "curie_weiss_temperature_K": 28, "model_keeps_the_order": true, "magnon_bandwidth_meV": 9.8, "mean_spins_with_what_they_induce_μB": {"V": 3.0}, "chief_couplings": [{"pair": "V–V", "distance_Å": 4.25, "neighbours": 2, "J_meV": 3.52}, {"pair": "V–V", "distance_Å": 8.06, "neighbours": 4, "J_meV": 0.17}, {"pair": "V–V", "distance_Å": 8.5, "neighbours": 2, "J_meV": -0.2}]}, "ground_state": {"method": "r²SCAN+U+rVV10", "program": "dft", "energy_above_hull_meV_per_atom": 27, "magnetic_order": "ferromagnetic", "kind_of_order_is_decided_in_this_method": false}, "notes_on_the_results": {"notes": ["They are fitted to E = −Σ J e·e over pairs of unit vectors, so a positive J favours parallel spins. There are 5 couplings, out to 8.5 Å, which take in those of longer bonds. Of the couplings, 2 are too small to tell from none, and taken as none. The fit misses the energies by 0.18 meV per spin, where those energies span 7.7 meV per spin. So large a misfit could hide weak couplings that matter, so the results are rough.", "All of one atom's couplings add up to: V +7.33 meV.", "In the model this order is stable against every small turn, so no spiral, canting or other order lies lower.", "In one direction its order has next to no stiffness, since its layers or chains are hardly coupled or since couplings cancel, and a lone layer or chain of such spins never quite orders. So the Monte Carlo's figure is only an estimate: the temperature at which the order spreads across the finite sample that was simulated, or across one of its layers. Whether and where the real crystal orders would depend on its anisotropy and on quantum fluctuations, which are left out.", "The magnons are from linear spin-wave theory without anisotropy, and some spins twist almost freely, at least in one direction, so no stiffness is given for the long waves.", "The remaining notes are on the crystal's structure and ground state.", "The magnetic order is undecided, since the lowest states are too close to rank with confidence.", "The gap depends on the order: in r²SCAN+U+rVV10 and on the same k-points, another state, with opposed spins and no net moment, has a gap that is 0.22 eV wider."]}, "run_times": {"this_property": ["r²SCAN+U+rVV10 single point, 14 runs (spin-polarised): from 9 s (12 atoms, 3×3×3 k-mesh) to 29 s (24 atoms, 12 k-points) on 16 vCPUs (Intel Xeon), summing to 3.8 min.", "r²SCAN+U+rVV10 single point, 2 runs (12 atoms, 24 k-points, spin-polarised): 20 to 26 s each on 4 vCPUs (Intel Xeon).", "UppASD, classical Heisenberg Monte Carlo temperature scan with the model's ground state and spin waves (1 spin and 4 couplings per cell, supercells of some thousands of spins): 18 s on 16 vCPUs (Intel Xeon).", "Together these used 68 vCPU-minutes."]}}